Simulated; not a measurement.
{"film": "amorphous In–Ga–Zn oxide (In:Ga:Zn = 1:1:2)", "defect": "a proton", "series": "Protons in whole cells of amorphous In–Ga–Zn oxides, from film to film", "method": "Plane-wave PAW DFT in our DFT code, at the one k-point (¼, ¼, ¼) and at the film's own fixed lattice. r²SCAN found the structures, with the middle of a smooth cutoff at 330 eV in the searches and then at 540 eV. HSE06, DD-PBE0 and HISS are single points at those structures, at 510 eV. DD-PBE0 has 1/ε∞ = 0.28 of exact exchange, by the film's calculated ε∞, and HISS is a double range-separated hybrid. An even number of electrons was relaxed without spin, and then tested for a lower magnetic state in r²SCAN, but not in the hybrids. \"HSE06, relaxed\" has each structure converged again in HSE06. The search alone was at the k-point (½, ½, ½). A site is named by the metals about its O in the perfect film. The proton was relaxed from three starts on every O, and from more on the lower ones, with no anneal of the film. The hydride was relaxed in holes throughout the cell, and again about the lowest. A minimum or a hop wasn't kept if its atoms that move over 0.5 Å are 20 or more, and form a chain across the cell, and so join their own images. A glass can relax for good when it's disturbed. So at low or limiting minima the defect was undone and the film relaxed, and any gain of over 0.05 eV was added back there, and at each minimum that is nearer to that film than to the first. That test can miss a gain, so a low site may still owe some of its depth to one. It can also find a gain that a form hadn't taken, which puts that form too high. At −1, H was also searched throughout the cell as a hydroxyl beside two electrons that metals trap, mostly by drawing two metals together as the O between them made way. That search was at (¼, ¼, ¼), and passed over any form whose undoing left the glass itself lower. Each such form has its own correction for images. It had no hops, so how fast it arises is unknown. The table's energies are r²SCAN single points at 540 eV on the search's structures. An O's lowest minimum may also be one that the search for hops came upon, and the low sites were searched hardest. The cell's lowest were relaxed again at 540 eV. A linear fit of ours, of the hybrids' energies to interatomic distances, then picked any further minima of charge +1 that a hybrid might put under the lowest, and up to three of those were converged too. One was passed over if it lay in another relaxed film, or if its own or a neighbour's undoing showed a gain in r²SCAN, or by that fit one of over half its depth in a hybrid. No value is the fit's. A formation energy has the Fermi level at the same method's conduction edge, with the atoms at rest, counts O from ½O₂ and H from ½H₂, and has Kumagai and Oba's correction for a charge's images, as the mean over the cell's converged structures at that charge. The level is the Fermi level at which the lowest forms that were found at the two charges tie, wherever they lie in the cell. It's counted from that edge, so one in the gap is negative. Lengths, charges and harmonic wavenumbers are r²SCAN's. In, Ga and Zn count as bonded to O within 2.65, 2.35 and 2.5 Å, and to H within 2.45, 2.2 and 2.25. A bond to O is broken or made if it passes that by 0.15 Å on both sides.", "film's_making": "The film is modelled by 8 cubic, periodic and stoichiometric cells of 162 atoms, with no surface and no hydrogen of their own. A learned potential cooled each from a melt, at 30 K/ps from 1,900 to 700 K, at no pressure. Most compositions were cooled more slowly, but those like this one then tend to crystallise. r²SCAN relaxed the cells to zero pressure, though a cube keeps a shear stress of about 1 GPa, and aged them: it put a vacancy (neutral, and +2) or a proton at each O, or a hydride beside each metal atom, relaxed, undid that and relaxed again, and kept any form that was over 0.04 eV lower with no O–O or metal–metal bond. A wider search can still find lower ones. A sputtered or ALD film isn't made so, and its structure may differ.", "known_errors": "In six cells of different compositions, r²SCAN's search for the proton went on with more starts at every O and about 70% more hops, which lowered the lowest site in one, by 0.06 eV. An anneal by a learned potential, of 32 ps at up to 900 K, then led to a deeper site in two, by 0.12 and 0.18 eV (9 and 15% of the long-range barrier), or in all six, by up to 0.5, if changes that span the cell count. None of those cells was of lowered density. Some of a site's depth in a hybrid may be a gain of the film's that r²SCAN lacks. The remaining tests were of defects at single sites in such films. Forms in five compositions were relaxed again in cells eight times as large, in r²SCAN at the lower cutoff and with no new search. Some bare vacancies then gave their electrons to the band, and fell by 0.4 to 1.5 eV (30% of r²SCAN's gap or more), so the small cell can hold forms that a film wouldn't. They were all three neutral ones whose filled level lay within 0.3 eV of the conduction edge, three of 13 from there to 0.7, and seven of nine at +1 within 0.6, but none of 13 deeper forms. With electrons kept at the defect, 39 levels moved by 0.05 eV (root mean square; 4% of that gap), and 81 formation energies by 0.06, but 20 others, in which more than five atoms move over 0.5 Å, by 0.18 (15%). At the same structures, 16 r²SCAN levels differed in VASP by 0.04 eV, and 40 formation energies by 0.07 (root mean squares; 3 and 5% of the gap). From each method's conduction edge, 29 levels lay on average 0.57 eV higher in r²SCAN than in the RPA with G₀W₀'s edge, and 0.40 higher in HSE06 (19 and 14% of G₀W₀'s gap). DD-PBE0's and HISS's differed from the RPA's by 2 and 5% of it (root mean squares), though their gaps are 17% wider. Those tests were made before the hydroxyl was searched at −1. With about twice the starts its energy stayed within 0.05 eV at 17 of 24 sites, fell at six, by up to 0.3 eV (about 25% of r²SCAN's gap), and rose at one, by 0.4. A site then also starts from the whole cell's other minima, which lowered about one in eight, by a median of 0.3 eV and up to 1.2. Others may be missed by as much. In cells eight times as large, 20 forms with two electrons trapped beside one H were relaxed again too. Five of the nine whose filled level lay over r²SCAN's conduction edge or within 0.3 eV of it gave them to the band, but none of 11 deeper ones. With their electrons kept, their levels moved by 0.05 eV (root mean square; 3% of r²SCAN's gap). With the hydroxyl, 13 r²SCAN levels differed in VASP by 0.02 eV (2% of the gap), and 11 lay on average 0.57 eV over the RPA's, HSE06's 0.36 over, DD-PBE0's 0.04 under and HISS's 0.06 over (19, 12, 1 and 2% of G₀W₀'s gap). The correction for images puts its whole charge at the H, which by a model of two point charges lowers its level by about 0.02 eV.", "lab_check": "We found no measured thermodynamic level or formation energy of this defect in an amorphous film, so those and their trends with composition are unchecked. r²SCAN and HSE06 make H a shallow donor in crystalline ZnO, In₂O₃ and β-Ga₂O₃, as H or muonium is observed to be, while DD-PBE0 and HISS put its (+1/−1) level 0.3 eV under β-Ga₂O₃'s conduction edge. In dense amorphous InGaZnO₄ each method makes the lowest H⁺ stabler than the lowest H⁻ up to the conduction edge, in all eight cells, and in HSE06 no neutral atom was stable at any of 58 sites, as measured carriers and muons imply. A hydroxyl beside two trapped electrons, which was searched after that check, is stabler than the cell's lowest H⁺ at the edge in one of them in DD-PBE0 and HISS, and in none in r²SCAN or HSE06. With no bar set, H⁻'s filled level there (at the 50 or so sites where it stood out from the valence band) was on average 27% shallower in HSE06 than a measured state that grows with H but may be OH's, and 3 to 6% deeper in HISS and DD-PBE0. Five of hydrogen's harmonic wavenumbers in crystalline ZnO and In₂O₃ were 5.3% from measured ones in r²SCAN (root mean square, with the stretches' anharmonicity taken out), which just misses our bar of 5%. HSE06's gap of amorphous InGaZnO₄ is 21% under measured ones, and DD-PBE0's and HISS's are 8 to 9% over.", "cell": {"name": "cell 4", "atoms": "In18 Ga18 Zn36 O90", "side_Å": 12.73, "film's_density_g/cm³": 5.67, "defects_per_cm³": "5e+20"}, "table_in_r²SCAN": {"columns": "the O and its metals; and at its lowest minimum, H's distances to that O and to the next in Å, the furthest move of an atom of the film in Å, and the energy. Energies are in eV, over the table's lowest.", "rows": ["72 InGaZn2 0.999 1.76 1.5 0.75", "73 InGaZn2 1.030 1.46 0.7 1.01", "74 InGaZn2 0.969 2.14 0.7 1.04", "75 InGa2 0.981 2.13 1.4 0.92", "76 In3Zn 0.971 2.16 0.3 1.50", "77 GaZn3 0.990 1.87 1.6 0.73", "78 InGaZn 0.973 2.62 0.5 1.31", "79 In2Ga 0.991 1.88 1.3 0.88", "80 GaZn2 0.970 2.53 0.5 1.12", "81 InGaZn2 0.977 2.00 2.0 0.80", "82 InGaZn2 1.007 1.58 0.8 0.36", "83 InGa2Zn 0.994 2.00 0.7 1.74", "84 Ga2Zn 1.033 1.56 0.5 1.06", "85 GaZn2 0.974 2.57 0.1 0.78", "86 GaZn3 1.008 1.68 0.6 0.77", "87 InGa2 0.985 2.01 0.5 0.72", "88 InGaZn 0.968 2.60 0.6 0.57", "89 InGaZn2 0.977 2.02 2.2 0.75", "90 GaZn3 0.999 1.74 0.6 0.75", "91 In2Zn2 0.982 2.03 0.8 1.64", "92 In2Zn2 0.990 1.71 2.1 0.96", "93 InGaZn2 1.053 1.48 1.1 1.09", "94 InGaZn2 0.973 2.09 0.4 1.17", "95 In2Zn2 0.980 1.92 0.7 0.96", "96 Ga2Zn 1.014 1.58 0.2 1.07", "97 InZn2 0.970 2.63 0.3 0.64", "98 In2Zn 0.983 1.99 0.6 0.58", "99 In3Zn 0.983 2.17 1.5 0.94", "100 InZn3 0.987 1.76 1.1 1.10", "101 InGaZn2 1.033 1.57 0.6 0.83", "102 In2Zn2 1.037 1.51 1.4 0.96", "103 In2Zn2 1.035 1.56 1.0 1.35", "104 InZn2 1.004 1.69 0.5 1.41", "105 InGaZn 0.974 2.52 0.2 1.56", "106 In2Ga 0.974 2.56 0.7 1.16", "107 InZn2 0.970 2.48 0.4 0.82", "108 GaZn2 0.989 1.86 0.6 0.72", "109 GaZn2 0.976 2.17 0.4 1.03", "110 InZn3 0.967 2.44 0.8 1.03", "111 In3Zn 0.972 2.31 0.6 1.44", "112 In2Zn2 0.967 2.62 0.9 0.56", "113 InGaZn 0.993 1.69 0.9 0.79", "114 GaZn3 1.078 1.35 1.6 0.41", "115 In3Zn 0.997 1.87 2.0 1.02", "116 Ga2Zn 0.978 1.91 1.5 0.76", "117 Ga2Zn 0.982 2.27 0.5 1.49", "118 InGaZn2 0.971 2.30 1.1 0.97", "119 In2Ga 1.008 1.66 0.6 0.65", "120 InGa2 1.071 1.40 0.2 1.16", "121 InGaZn 0.975 2.14 0.5 0.68", "122 InGaZn2 0.975 2.06 0.6 0.76", "123 In2Zn2 1.003 1.77 0.6 1.13", "124 InZn3 1.000 1.65 2.0 0.75", "125 InGa3 0.996 1.64 0.5 1.20", "126 InZn3 0.996 1.68 1.2 0.71", "127 InZn3 0.978 2.17 1.3 0.51", "128 InGa2Zn 1.053 1.49 1.3 1.15", "129 In2Zn2 0.971 2.52 1.2 1.13", "130 InGaZn 1.001 1.79 0.6 0.65", "131 InGaZn 0.975 2.08 0.3 0.86", "132 InGaZn 0.969 2.06 1.6 1.09", "133 In2Zn2 0.985 1.69 1.0 0.64", "134 InZn3 0.970 2.54 0.9 1.15", "135 InGa2Zn 0.965 2.32 1.5 0.70", "136 InGaZn2 0.982 2.05 0.6 1.68", "137 InGaZn2 0.974 2.41 0.7 1.46", "138 In2GaZn 1.011 1.61 0.6 1.52", "139 GaZn3 0.980 2.00 0.6 1.11", "140 InZn3 1.001 1.73 1.1 1.17", "141 InZn2 0.975 2.09 0.8 0.28", "142 GaZn2 0.984 2.06 0.7 0.68", "143 GaZn2 0.990 1.82 0.3 1.02", "144 In3Zn 0.978 2.01 1.5 1.09", "145 In2Zn2 0.979 2.07 0.8 1.72", "146 InGaZn2 1.001 1.80 0.7 1.07", "147 GaZn2 0.993 1.99 0.7 0.90", "148 InGaZn2 0.993 1.63 0.6 0.94", "149 In2Ga 0.997 1.71 0.5 0.86", "150 InZn3 1.014 1.57 2.1 0.00", "151 Ga2Zn 1.020 1.59 0.9 0.77", "152 GaZn2 1.000 1.76 0.5 0.69", "153 InGaZn 1.013 1.73 0.6 1.25", "154 InGaZn 0.981 2.11 0.5 0.94", "155 Ga2Zn 0.976 2.42 0.3 1.46", "156 InGaZn 0.975 2.07 0.6 0.94", "157 In2GaZn 1.008 1.64 0.4 1.91", "158 InZn3 0.991 1.87 0.9 0.57", "159 Ga2Zn2 0.981 2.06 1.0 1.06", "160 GaZn3 1.006 1.55 1.3 0.61", "161 In2Zn2 0.989 1.85 0.6 1.62"], "mean_eV": 0.98, "standard_deviation_eV": 0.35, "mean_by_metals_eV": {"GaZn3": "0.73 at 6 sites", "InZn3": "0.78 at 9 sites", "InZn2": "0.79 at 4 sites", "GaZn2": "0.87 at 8 sites", "In2Ga": "0.89 at 4 sites", "InGa2": "0.93 at 3 sites", "InGaZn": "0.97 at 11 sites", "InGaZn2": "0.98 at 15 sites", "Ga2Zn": "1.10 at 6 sites", "In2Zn2": "1.15 at 11 sites", "InGa2Zn": "1.20 at 3 sites", "In3Zn": "1.20 at 5 sites"}}, "cell's_gap_eV": {"r²SCAN": 1.33, "HSE06": 2.48, "DD-PBE0": 3.46, "HISS": 3.37, "HSE06, relaxed": 2.56}, "lowest_at_charge_+1": [{"site": "O 150 (InZn3)", "its_metals_in_the_perfect_film_(and_how_many_O_each_has)": "Zn at 1.90 Å (4 O), Zn at 2.01 Å (4 O), Zn at 2.13 Å (5 O), In at 2.22 Å (6 O)", "hydrogen_is": "a hydroxyl", "hydrogen": [{"nearest_O_Å": 1.013, "next_O_Å": 1.57, "between_those_O_Å": 2.58, "nearest_O's_metals": "Zn at 1.90 Å (4 O), Zn at 2.07 Å (5 O), In at 2.34 Å (6 O)", "Bader_charge_e": 0.63}], "H's_wavenumbers_cm⁻¹": [2767, 1258, 1089], "film's_change": {"furthest_move": "Zn by 2.09 Å", "move_over_0.5_Å": "2 Zn and 1 O", "bonds_broken": "5 Zn–O", "bonds_made": "5 Zn–O"}, "atoms_within_3.5_Å_xyz": "H 0.00 0.00 0.00; O -0.65 -0.52 0.57; O 0.93 0.73 -1.04; Zn -0.82 -2.17 -0.35; Zn 0.51 -0.78 2.26; O -0.18 2.16 1.21; Ga 0.50 2.43 -0.45; O 2.25 -0.16 1.34; In -1.94 1.12 1.61; Zn 0.49 -0.17 -2.73; In 2.88 -0.09 -0.77; O -0.51 -1.94 -2.34; Zn -2.15 1.61 -2.07; O -0.97 0.13 3.26", "formation_energy_eV": {"r²SCAN": -1.43, "HSE06": -1.29, "DD-PBE0": -0.88, "HISS": -0.95, "HSE06, relaxed": -1.27}}, {"site": "O 150 (InZn3)", "its_metals_in_the_perfect_film_(and_how_many_O_each_has)": "Zn at 1.90 Å (4 O), Zn at 2.01 Å (4 O), Zn at 2.13 Å (5 O), In at 2.22 Å (6 O)", "hydrogen_is": "a hydroxyl", "hydrogen": [{"nearest_O_Å": 0.987, "next_O_Å": 1.7, "between_those_O_Å": 2.65, "nearest_O's_metals": "Zn at 1.98 Å (4 O), Zn at 2.00 Å (5 O)", "Bader_charge_e": 0.6}], "H's_wavenumbers_cm⁻¹": [3269, 1100, 945], "film's_change": {"furthest_move": "Zn by 2.09 Å", "move_over_0.5_Å": "3 Zn and 2 O", "bonds_broken": "1 In–O, 1 Ga–O and 6 Zn–O", "bonds_made": "1 In–O and 7 Zn–O"}, "atoms_within_3.5_Å_xyz": "H 0.00 0.00 0.00; O -0.43 -0.77 0.44; O 0.98 0.91 -1.04; Zn 0.53 -2.12 -0.65; Zn 0.45 -0.67 2.24; O -0.22 2.20 1.27; Ga 0.48 2.55 -0.37; O 2.24 -0.01 1.40; Zn 0.59 0.07 -2.78; In 2.91 0.13 -0.67; In -2.04 1.33 1.73; O -0.31 -1.81 -2.41; O 2.64 -2.08 -0.63; Zn -2.16 1.76 -1.99; O -1.00 0.26 3.26", "formation_energy_eV": {"r²SCAN": -1.43, "HSE06": -1.29, "DD-PBE0": -0.88, "HISS": -0.94, "HSE06, relaxed": -1.25}}], "lowest_H⁻_at_charge_−1,_from_142_starts": [{"hydrogen_is": "H on metal", "hydrogen": [{"nearest_O_Å": 2.581, "its_metals": "Zn at 1.74 Å (3 O), In at 2.04 Å (5 O)", "Bader_charge_e": -0.46}], "H's_wavenumbers_cm⁻¹": [1283, 798, 558], "film's_change": {"furthest_move": "O by 1.65 Å", "move_over_0.5_Å": "4 O and 3 Zn", "bonds_broken": "1 In–O, 1 Ga–O and 4 Zn–O", "bonds_made": "1 Ga–O and 3 Zn–O"}, "atoms_within_3.5_Å_xyz": "H 0.00 0.00 0.00; Zn 0.40 -0.99 1.37; In -1.22 0.95 -1.33; O -1.68 -1.24 1.51; O 2.42 0.77 -0.77; Zn 1.77 -0.63 -2.05; O 0.02 -0.24 -2.80; Zn -1.87 0.61 2.04; O -2.42 1.75 0.40; O -0.11 2.69 -1.42; O -2.53 -0.73 -1.56; O 0.69 0.19 3.00; In 1.71 2.72 -0.46; O 2.24 -1.72 1.72; Zn -3.04 -1.64 0.10", "formation_energy_eV": {"r²SCAN": 0.71, "HSE06": 0.52, "DD-PBE0": 0.1, "HISS": 0.13, "HSE06, relaxed": 0.48}}, {"hydrogen_is": "H on metal", "hydrogen": [{"nearest_O_Å": 2.66, "its_metals": "Zn at 1.66 Å (3 O), Zn at 1.67 Å (3 O)", "Bader_charge_e": -0.42}], "H's_wavenumbers_cm⁻¹": [1655, 904, 562], "film's_change": {"furthest_move": "Zn by 0.97 Å", "move_over_0.5_Å": "1 Zn", "bonds_broken": "1 Zn–O"}, "atoms_within_3.5_Å_xyz": "H 0.00 0.00 0.00; Zn 0.08 -0.19 1.65; Zn -1.19 0.54 -1.04; O 1.38 2.20 -0.59; O -2.25 -1.03 -1.08; O -1.95 -0.36 2.03; O 0.40 1.56 2.39; O 2.45 -1.52 -0.63; O 1.53 -1.36 2.17; Zn 0.38 2.92 0.87; O 0.04 -3.04 0.70; O -0.66 1.54 -2.63; In -2.18 -2.21 0.59; Ga 1.84 -2.50 0.77; O -2.53 2.01 -0.28", "formation_energy_eV": {"r²SCAN": 0.8, "HSE06": 0.62, "DD-PBE0": 0.18, "HISS": 0.19, "HSE06, relaxed": 0.58}}], "level_(+1/−1)_with_H⁻_alone_at_−1,_from_the_conduction_edge_eV": {"r²SCAN": 1.07, "HSE06": 0.91, "DD-PBE0": 0.49, "HISS": 0.54, "HSE06, relaxed": 0.87}, "methods_agree_on_its_sign": true, "lowest_hydroxyls_beside_two_trapped_electrons_at_charge_−1,_from_403_starts": [{"hydrogen_is": "a hydroxyl", "hydrogen": [{"nearest_O_Å": 0.967, "next_O_Å": 2.38, "between_those_O_Å": 2.9, "nearest_O's_metals": "Ga at 1.92 Å (5 O), Zn at 2.11 Å (5 O)", "Bader_charge_e": 0.55}], "trapped_electrons": {"of_the_highest_filled_level": "In with 3 O has 26% (and gains 0.93 e), In with 5 O has 9% (and gains 0.25 e)", "closest_of_those_metals": "In–In at 2.84 Å, against 3.85 in the perfect film"}, "H's_wavenumbers_cm⁻¹": [3723, 902, 687], "film's_change": {"furthest_move": "O by 2.37 Å", "move_over_0.5_Å": "4 O, 1 In and 3 Zn", "bonds_broken": "5 In–O, 1 Ga–O and 4 Zn–O", "bonds_made": "2 In–O and 6 Zn–O"}, "atoms_within_3.5_Å_xyz": "H 0.00 0.00 0.00; O -0.08 0.91 0.30; Zn 1.99 1.06 0.66; O 2.21 -0.87 0.21; O -1.74 -1.45 -0.74; Ga -1.07 0.86 1.96; O -0.52 -1.18 2.05; Zn -2.45 0.48 -0.82; In -0.43 -2.66 0.44; Zn 1.55 -1.20 2.05; O -1.36 0.82 -2.45; Zn -0.98 -1.17 -2.51; O 0.87 -1.65 -2.36; In 0.50 1.76 -2.40; O 2.16 1.88 -1.19; O -2.77 0.84 1.13; O 1.72 0.61 2.68; Ga 2.30 -1.99 -1.21", "formation_energy_eV": {"r²SCAN": -0.08, "HSE06": -0.4, "DD-PBE0": -0.8, "HISS": -0.69, "HSE06, relaxed": -0.43}, "notes": ["The film doesn't go back once this form is undone, but in r²SCAN stays 0.05 eV over where it began, which could hide a gain of its own."]}, {"hydrogen_is": "a hydroxyl", "hydrogen": [{"nearest_O_Å": 0.989, "next_O_Å": 1.8, "between_those_O_Å": 2.64, "nearest_O's_metals": "Ga at 1.89 Å (4 O), Zn at 2.34 Å (5 O), In at 2.42 Å (4 O)", "Bader_charge_e": 0.61}], "trapped_electrons": {"of_the_highest_filled_level": "Ga with 3 O has 20% (and gains 0.61 e), In with 4 O has 17% (and gains 0.49 e)", "closest_of_those_metals": "Ga–In at 2.54 Å, against 3.18 in the perfect film"}, "H's_wavenumbers_cm⁻¹": [3290, 1029, 789], "film's_change": {"furthest_move": "O by 1.49 Å", "move_over_0.5_Å": "1 O", "bonds_broken": "2 Ga–O", "bonds_made": "2 Zn–O"}, "atoms_within_3.5_Å_xyz": "H 0.00 0.00 0.00; O -0.08 0.91 0.37; O 0.64 -0.85 -1.46; Zn 0.84 1.14 -1.77; Ga -1.91 1.35 0.58; O -2.39 0.90 -1.11; Ga 2.12 -1.81 -0.99; In 1.02 1.45 2.46; O 2.34 -2.14 0.78; O 2.46 2.15 1.13", "formation_energy_eV": {"r²SCAN": 0.31, "HSE06": 0.06, "DD-PBE0": -0.33, "HISS": -0.17, "HSE06, relaxed": 0.03}}], "that_level_with_the_lower_of_H⁻_and_a_hydroxyl_beside_two_trapped_electrons_eV": {"r²SCAN": 0.67, "HSE06": 0.45, "DD-PBE0": 0.04, "HISS": 0.13, "HSE06, relaxed": 0.42}, "methods_agree_on_that_one's_sign": true, "notes": ["The defect was undone at 74 minima of charge +1, and the film gained under 0.05 eV at each."], "run_times": ["rough r²SCAN relaxations of a search, in our DFT code, 52 runs (163 atoms): 89 to 487 s each on 8 vCPUs (AMD EPYC).", "r²SCAN single points at the search's sites, with the search for lower states, in our DFT code, 4 runs (163 atoms): 91 to 120 s each on one H200.", "r²SCAN single points at the search's sites, with the search for lower states, in our DFT code (163 atoms): 16 s on one H100.", "rough r²SCAN relaxations of a search, in our DFT code, 20 runs (162 to 163 atoms): 8 to 54 s each on one H200.", "r²SCAN relaxation and single point, in our DFT code, 8 runs (162 to 163 atoms): 12 to 21 s each on one H200.", "single points in HSE06, DD-PBE0, HISS, with the search for lower states, in our DFT code, 16 runs (162 to 163 atoms): 37 to 75 s each on one H200.", "HSE06 relaxation and single point, in our DFT code, 8 runs (162 to 163 atoms): 20 to 33 s each on one H200.", "single points in r²SCAN, HSE06, DD-PBE0, HISS, with the search for lower states, in our DFT code (162 atoms): 126 s on one H200.", "single points in HSE06, with the search for lower states, in our DFT code (162 atoms): 39 s on one H200.", "the whole cell's rough r²SCAN force constants, by finite differences, in our DFT code, 13 runs (163 atoms): 120 to 156 s each on one H200.", "r²SCAN saddle search and single point, in our DFT code, 8 runs (163 atoms): 15 to 22 s each on one H200.", "HSE06 saddle search and single point, in our DFT code, 7 runs (163 atoms): 30 to 39 s each on one H200.", "the molecule H₂ in each method, in our DFT code (2 atoms): 43 s on one H200.", "r²SCAN saddle search and single point, in our DFT code, 3 runs (163 atoms): 252 to 257 s each on 8 vCPUs (AMD EPYC).", "single points in HSE06, DD-PBE0, HISS, with the search for lower states, in our DFT code, 5 runs (163 atoms): 42 to 58 s each on one H100.", "HSE06 saddle search and single point, in our DFT code, 3 runs (163 atoms): 35 to 39 s each on one H100.", "the whole cell's rough r²SCAN force constants, by finite differences, in our DFT code, 3 runs (163 atoms): 139 to 163 s each on one H100.", "r²SCAN force constants by finite differences, in our DFT code, 7 runs (163 atoms): 14 to 21 s each on one H200.", "rough r²SCAN relaxations of a search, in our DFT code, 106 runs (162 to 163 atoms): 150 to 3,223 s each on 4 vCPUs (AMD EPYC, Intel Xeon).", "r²SCAN relaxation and single point, in our DFT code, 4 runs (162 to 163 atoms): 152 to 743 s each on 8 vCPUs (AMD EPYC, Intel Xeon).", "HSE06 relaxation and single point, in our DFT code, 2 runs (163 atoms): 31 to 32 s each on one H100.", "r²SCAN force constants by finite differences, in our DFT code, 2 runs (163 atoms): 292 to 1,096 s each on 8 vCPUs (AMD EPYC, Intel Xeon)."]}